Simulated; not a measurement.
{"formula": "ScTi4N5", "space_group": "Immm", "property": "relaxed structure and formation energy", "method": {"name": "r²SCAN", "program": "dft", "known_error": "On compounds other than oxides and halides in our tests, it missed measured formation enthalpies by 0.06 eV per atom and volumes by 1.6% on average. Its competing phases and elements may have used any of our builds. Put on one zero, their energies agreed within 0.13 meV per atom in nine of ten, but about one magnetic run in fifty ended in another state."}, "notes": ["A learned potential took the relaxation's first steps, and DFT finished it. No distortion of lower symmetry was looked for, except any that an order of spins or orbitals brings, so the crystal may be unstable against one.", "The hull is built from a list of measured and predicted phases of these elements, in the same method. Most of those were relaxed by a learned potential and then loosely by DFT, which in a few left the potential's cell as it was.", "In our tests the cohesive energies of 22 transition metals missed by 0.4 eV per atom on average, and a compound carries its elements' errors in proportion.", "The states at the Fermi level are averaged over about 0.1 eV.", "A label such as Ti1 counts that element's sites, in the structure's order.", "The formation energy is relative to hcp Sc (ferromagnetic in r²SCAN, unlike the real metal; the moments lower that metal by about 40 meV per Sc atom), ω-Ti (lower in r²SCAN than its usual form) and N₂ molecules.", "Our list of phases has no other structure of this formula, so none was compared."], "structure": {"cell": {"a": 3.025, "b": 4.285, "c": 15.128}, "sites": [["Sc", "2a", 0, 0, 0], ["Ti", "4i", 0, 0, 0.2028], ["Ti", "4i", 0, 0, 0.3975], ["N", "2d", 0.5, 0, 0.5], ["N", "4j", 0.5, 0, 0.1044], ["N", "4j", 0.5, 0, 0.3001]], "relaxed_in": "r²SCAN", "before_relaxation": {"source": "a calculated one from the Alexandria database", "space_group": "Immm", "cell": {"a": 3.038, "b": 4.294, "c": 15.233}, "sites": [["Sc", "2a", 0, 0, 0], ["Ti", "4i", 0, 0, 0.2022], ["Ti", "4i", 0, 0, 0.3978], ["N", "2d", 0.5, 0, 0.5], ["N", "4j", 0.5, 0, 0.1043], ["N", "4j", 0.5, 0, 0.3]]}}, "values": {"formation_energy_eV_per_atom": -1.979, "energy_above_hull_meV_per_atom": 13, "cohesive_energy_eV_per_atom": 6.65, "band_gap_eV": 0.0, "states_at_fermi_level_per_eV_per_atom": 0.37, "unenhanced_sommerfeld_coefficient_mJ_per_K2_per_mol_of_atoms": 0.86, "density_g_per_cm3": 5.19, "volume_Å3_per_atom": 9.8, "magnetic_order": "none", "dimensions_of_bonding": 3, "is_polar": false, "nearest_neighbours_Å": {"Ti–N": 2.11, "Sc–N": 2.14}, "neighbours": {"Sc": "6 N (2 at 2.14 and 4 at 2.19 Å), 2 Sc at 3.02 Å and 10 Ti (8 at 3.05 and 2 at 3.07 Å) [ScN₆ octahedron]", "Ti1": "6 N (2 at 2.11, 2 at 2.12 and 2 at 2.14 Å), 11 Ti at 2.95 to 3.03 Å and 1 Sc at 3.07 Å [TiN₆ octahedron]", "Ti2": "6 N (2 at 2.11, 2 at 2.14 and 2 at 2.17 Å), 8 Ti at 2.95 to 3.10 Å and 4 Sc at 3.05 Å [TiN₆ octahedron]", "N1": "2 Sc at 2.14 Å and 4 Ti at 2.17 Å", "N2": "4 Ti (2 at 2.12 and 2 at 2.14 Å) and 2 Sc at 2.19 Å", "N3": "6 Ti (4 at 2.11 and 2 at 2.14 Å)"}, "lowest_mixture_of_other_formulas": [{"formula": "TiN", "space_group": "Fm-3m", "share_of_atoms": 0.6, "formation_energy_eV_per_atom": -1.943, "structure_is_from": "the Materials Project"}, {"formula": "ScTiN2", "space_group": "R-3m", "share_of_atoms": 0.4, "formation_energy_eV_per_atom": -2.065, "structure_is_from": "Alexandria"}], "energy_above_that_mixture_meV_per_atom": 13}, "notes_on_the_results": {"notes": ["Through its 6 N, Sc shares edges with 2 Sc and 10 Ti, and corners with 2 Sc (Sc–N–Sc 180°) and 4 Ti. Through its 6 N, Ti1 shares edges with 1 Sc and 11 Ti, and corners with 2 Sc and 4 Ti (Ti–N–Ti 178 to 180°). Through its 6 N, Ti2 shares edges with 4 Sc and 8 Ti, and corners with 6 Ti (Ti–N–Ti 178 to 180°).", "The relaxed crystal is itself among the listed phases, one from Alexandria.", "No lower state came from starting with parallel or opposed spins."]}, "run_times": {"relaxation_and_ground_state": ["The learned potential PET-MAD, first guess at the structure, which DFT may not use (10 atoms): 13 s on 4 vCPUs (Intel Xeon).", "r²SCAN single point, 11 runs: from 7 s (10 atoms, 336 k-points, light settings) to 28 s (20 atoms, 168 k-points, spin-polarised, light settings) on 4 vCPUs, summing to 2.4 min.", "r²SCAN single point, 2 runs (20 atoms, 240 k-points, spin-polarised, light settings): 11 to 19 s each on 16 vCPUs.", "r²SCAN relaxation, 2 runs (10 atoms): 17 s (400 k-points, 5 steps) and 33 s (960 k-points, 4 steps) on 4 vCPUs (Intel Xeon 6975P-C).", "r²SCAN single point with band energies (10 atoms, 480 k-points, bands at 370 k-points): 11 s on 16 vCPUs (AMD EPYC).", "Together these used 25 vCPU-minutes."]}}